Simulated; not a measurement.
{"formula": "Mn3S4", "space_group": "P-1", "property": "magnetocrystalline anisotropy and orbital moments", "method": {"name": "r²SCAN with spin–orbit coupling, in the projected form, by second variation, without the spins' canting", "program": "dft", "known_error": "Our tests hardly cover such a crystal, and so don't give its error. r²SCAN has no unique form for spins that can tilt. On 60 random magnets with small cells, in the DFT code but with older PAW data and coarser k-meshes, the spin–orbit part in its multicollinear form, which we trust less, differed from the projected form's by a median of 21%, and had the other sign for 6."}, "notes": ["These values belong to the calculated collinear order, which may well not be the real one, and another order would have others.", "The remaining notes are on the crystal's structure and ground state.", "r²SCAN can choose the wrong magnetic order, or give one to a crystal that really has none."], "caution": "Some of these results are doubtful; see the notes after them.", "values": {"anisotropy_constant_MJ_per_m3": 0.69, "anisotropy_energy_meV_per_magnetic_atom": 0.19, "easy_axis": "[1 0.58 −0.33]", "hard_axis": "[−0.80 0.50 1]", "direction_is_clear_of_the_known_error": null, "orbital_moments_μB": {"spins along [1 0.58 −0.33]": {"Mn1": 0.005, "Mn2": -0.002}, "spins along [1 −0.77 0.64]": {"Mn1": 0.004, "Mn2": 0.007}}}, "structure": {"cell": {"a": 3.691, "b": 6.065, "c": 6.495, "alpha": 64.99, "beta": 76.34, "gamma": 83.9}, "sites": [["Mn", "1a", 0, 0, 0], ["Mn", "2i", 0.3117, 0.2893, 0.4636], ["S", "2i", 0.1131, 0.4489, 0.7448], ["S", "2i", 0.3915, 0.0335, 0.2641]], "relaxed_in": "r²SCAN", "starting_structure": "a calculated one from the Alexandria database"}, "ground_state": {"method": "r²SCAN", "program": "dft", "energy_above_hull_meV_per_atom": 21, "magnetic_order": "antiferromagnetic"}, "notes_on_the_results": {"notes": ["In the calculated order, spins are opposed in all of the Mn1–Mn2 pairs at 3.15 Å and in none of the Mn2–Mn2 pairs at 3.28 Å. An element's sites are numbered as they come in the structure. The real crystal's pattern can be another.", "These values may be far off, even in sign, since it is an insulator whose Mn has 4 of one spin's d orbitals, and none of the other's, over 80% full.", "Spin–orbit coupling is added to the collinear state by second variation. In r²SCAN the spin moments within atomic spheres are Mn1 ±4.18, Mn2 ±3.62, S2 ±0.08 μB. Without spin–orbit coupling, and on a rough k-mesh, the gap is about 0.2 eV.", "The easiest direction comes out as [1 0.58 −0.33]. Spins along [1 −0.77 0.64] cost 0.185 meV per magnetic atom more, and along [−0.80 0.50 1], the hardest, 0.206. The barrier between the first two is K = 0.69 MJ/m³. In our tests on insulators semilocal functionals have missed by as much as this K, so which direction is easiest is in some doubt.", "In meV per magnetic atom, the energy along [1 −0.77 0.64] less that along [1 0.58 −0.33] is made of +0.201 from spin–orbit coupling in second variation and −0.016 from the dipolar fields between the atoms (without a sample's shape). Half the change in each element's spin–orbit energy is Mn +0.229, S −0.028. That splits what two elements cause together equally between them, and would add up to the first part if second order were exact.", "Orbital moments are means over a site's atoms, projected on orthogonalised (Löwdin) atomic orbitals, in second variation, and positive where parallel to the atom's spin.", "The dipolar part is summed over the spin density of the run without spin–orbit coupling. It leaves out each atom's field on itself, taking an atom to be all the points that lie nearest to it. With touching spheres as the atoms, it would be −0.012 meV per magnetic atom, in place of −0.016.", "In its projected form, r²SCAN sees the spin density only along the direction that is being tested, so a tilt of the spins away from that direction has no exchange field. Symmetry lets the spins cant when they lie along some of these directions. The projected form leaves out the energy of that canting, which can exceed the whole anisotropy, and reverse its sign. Second variation in the multicollinear form, which includes canting but can also give an ion a false anisotropy, above all one of spin ½, would make the whole energy along [1 −0.77 0.64] less that along [1 0.58 −0.33] +0.201 meV per magnetic atom, in place of +0.185.", "The finest k-mesh has 512 points, with a smearing of 0.05 eV. The directions are compared by their free energies at that smearing. The PAW data and the cutoff, of 528 eV, are the defaults of the DFT code.", "The anisotropy is for 0 K, and includes the dipolar energy. We haven't tested the orbital moments against measurements. The anisotropy belongs to the distorted crystal, and can be quite different in space group C2/m, with which the relaxation began.", "The remaining notes are on the crystal's structure and ground state.", "The crystal's relaxation began in space group C2/m with 7 atoms in the primitive cell, and didn't keep that symmetry.", "Against the structure on which the magnetic orders were first compared, the lowest one's relaxation strains the crystal by up to 8.9% and shifts atoms by up to 0.16 Å.", "Calculated moments can open a gap as narrow as this crystal's in one that is really a metal, as r²SCAN's do in TaSe₂, though a real gap may also be wider."]}, "run_times": {"this_property": ["r²SCAN single point (14 atoms, 64 k-points, spin-polarised): 13 s on 4 vCPUs (Intel Xeon).", "NumPy and SciPy, dipolar sum over the spin density: 5 s on 4 vCPUs (Intel Xeon).", "r²SCAN single point with force-theorem magnetic anisotropy, continued from the converged state, 3 runs (14 atoms, 64 k-points, spin-polarised): from 54 s to 4.0 min (512-point k-mesh for the non-self-consistent bands) on 4 vCPUs (Intel Xeon), summing to 8.5 min.", "Together these used 35 vCPU-minutes."]}}